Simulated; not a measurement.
{"formula": "SbO(SO4)", "space_group": "P-1", "property": "surface energy and band edges", "of": {"face": "(1 0 0)", "termination": "O, with S at 1.49 Å, O at 1.86 Å, 2 O at 1.99 Å and O at 3.00 Å beneath it as cut"}, "method": {"name": "r²SCAN on a slab, with HSE06 for the band edges that are marked so", "program": "dft", "known_error": "In our tests on ten faces, ionisation energies were on average 0.4 eV off in HSE06 and 0.8 in r²SCAN, and up to 1.1 and 1.7 too low (MgO), and seven faces' affinities 0.3 and 0.4 eV off on average, and up to 0.9 and 1.2; the surface energy is untested."}, "notes": ["The band edges are the crystal's own, and leave out the face's states in the gap.", "The cut isn't flat, but goes round some atoms.", "The cut breaks 5.0 Sb–O (2.11 Å) bonds per nm², for the two new faces together.", "The slab is bare and stoichiometric. A learned potential (PET-OMat) chose its cut and starting positions, from which r²SCAN relaxed it, with its middle held. A reconstruction may have been missed.", "The values leave out spin–orbit coupling.", "The remaining notes are on the crystal's structure and ground state.", "The gap in r²SCAN is typically 20 to 30% too narrow, by our tests."], "values": {"surface_energy_J_per_m2": 0.35, "ionisation_energy_eV": 8.33, "electron_affinity_eV": 5.97, "ionisation_energy_hse06_eV": 8.92, "electron_affinity_hse06_eV": 5.82, "gap_at_face_eV": 2.22, "empty_surface_states_below_conduction_bottom_eV": 0.14, "tensile_surface_stress_averaged_over_directions_N_per_m": 1.3, "outer_atoms_move_out_from_slab_middle_A": {"O": -0.17}}, "structure": {"cell": {"a": 5.172, "b": 5.684, "c": 7.596, "alpha": 67.92, "beta": 70.12, "gamma": 87.89}, "sites": [["Sb", "1a", 0, 0, 0], ["Sb", "1b", 0, 0, 0.5], ["S", "2i", 0.4087, 0.6263, 0.2353], ["O", "2i", 0.0981, 0.9508, 0.758], ["O", "2i", 0.3073, 0.77, 0.0644], ["O", "2i", 0.2821, 0.3309, 0.8555], ["O", "2i", 0.3072, 0.7179, 0.4006], ["O", "2i", 0.3337, 0.3542, 0.3036]], "relaxed_in": "r²SCAN", "starting_structure": "a calculated one from the Alexandria database", "slab": {"atoms": 70, "thickness_A": 24.2, "surface_cell": {"a": 5.68, "b": 7.6, "gamma": 67.9}}}, "ground_state": {"method": "r²SCAN", "program": "dft", "energy_above_hull_meV_per_atom": 64, "magnetic_order": "none"}, "run_times": {"this_property": ["The learned potential PET-OMat, first guess at the structure, which DFT may not use (14 atoms): 15 s on 4 vCPUs (AMD EPYC).", "The learned potential PET-OMat, screening and relaxations of candidate slabs, 3 runs (at most 128 atoms): from 2.1 min (1 face) to 14 min (14 faces) on 16 vCPUs (AMD EPYC), summing to 19 min.", "r²SCAN relaxation in a fixed cell, 6 runs (cell with vacuum): from 17 s (28 atoms, 12 k-points, 7 steps) to 74 s (84 atoms, 9 k-points, 10 steps) on 16 vCPUs (AMD EPYC), summing to 4.2 min.", "r²SCAN single point, 9 runs: from 7 s (42 atoms, 6 k-points, cell with vacuum) to 32 s (84 atoms, 9 k-points, cell with vacuum) on 16 vCPUs, summing to 2.4 min.", "r²SCAN single point, 3 runs: from 10 s (14 atoms, 60 k-points) to 17 s (28 atoms, 6 k-points, cell with vacuum) on 4 vCPUs (AMD EPYC), summing to 37 s.", "r²SCAN single point with band energies, 3 runs (cell with vacuum): from 34 s (42 atoms, 12 k-points, bands at 29 k-points) to 68 s (70 atoms, 12 k-points, bands at 29 k-points) on 16 vCPUs (AMD EPYC), summing to 2.8 min.", "r²SCAN single point with band energies, 2 runs (14 atoms, bands at 1 k-point): 9 s (45 k-points) and 10 s (48 k-points) on 4 vCPUs (AMD EPYC).", "HSE06 single point with band energies (14 atoms, 48 k-points, bands at 5 k-points): 27 s on 16 vCPUs (AMD EPYC).", "HSE06 single point, 3 runs (cell with vacuum): from 29 s (28 atoms, 6 k-points) to 57 s (42 atoms, 6 k-points) on 16 vCPUs (AMD EPYC), summing to 2.0 min.", "Together these used 8.4 vCPU-hours.", "These runs were for 3 cuts of its faces together."]}}